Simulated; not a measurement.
{"formula": "CrPO4", "space_group": "Imma", "property": "altermagnetism and spin splitting", "method": {"name": "r²SCAN+U (U = 1 eV on Cr)", "program": "dft", "known_error": "Its classing of a given order agreed with a second analysis for all 137 antiferromagnets in our tests, so it is as sure as the calculated order and structure."}, "notes": ["The remaining notes are on the crystal's structure and ground state.", "In our tests on oxides, the gap in r²SCAN with a U missed measured ones by 0.5 eV on average, and was about as often too wide as too narrow.", "r²SCAN+U can choose the wrong magnetic order, or give one to a crystal that really has none."], "structure": {"cell": {"a": 10.451, "b": 12.935, "c": 6.316}, "sites": [["Cr", "4a", 0, 0, 0], ["Cr", "8g", 0.25, 0.1343, 0.25], ["P", "4e", 0, 0.25, 0.0823], ["P", "8g", 0.25, 0.5732, 0.25], ["O", "8h", 0, 0.1506, 0.9563], ["O", "8i", 0.1223, 0.25, 0.2271], ["O", "16j", 0.1389, 0.0096, 0.2151], ["O", "16j", 0.224, 0.1362, 0.5557]], "relaxed_in": "r²SCAN+U (U = 1 eV on Cr)", "starting_structure": "a measured one from the Crystallography Open Database"}, "values": {"is_altermagnet": false, "largest_spin_moment_within_a_sphere_μB": 2.44, "best_other_order_less_best_altermagnet_meV_per_magnetic_atom": -2.6}, "measured": ["Measured on CrPO4 (Cmcm): ordered moment 2.55 μB (for Cr, 5 K, powder neutron diffraction).", "Measured on CrPO4 (β, CrVO4 type, Cmcm): ordered moment 2.5 μB (for Cr, neutron diffraction).", "Measured on CrPO4 (Cmcm): ordered moment 2.55 μB (for Cr, give or take 0.1, at 5 K, by neutron diffraction, on a powder)."], "ground_state": {"method": "r²SCAN+U", "program": "dft", "energy_above_hull_meV_per_atom": 0, "magnetic_order": "antiferromagnetic"}, "notes_on_the_results": {"notes": ["In the calculated order, spins are opposed in all of the Cr2–Cr2 pairs at 2.99 Å and in none of the Cr1–Cr2 pairs at 3.51 Å. An element's sites are numbered as they come in the structure. The real crystal's pattern can be another.", "It isn't an altermagnet, since a translation takes one spin's atoms to the other's, which makes the two spins' bands the same at every k-point. Of the orders that were searched, the best altermagnet lies 2.6 meV per Cr higher. That compares the best order of each sort on the structure and k-points of the search's rougher runs, and so leaves out what each gains by relaxing."]}}